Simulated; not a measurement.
{"formula": "CeRuAl", "space_group": "Pnma", "property": "optical response and colour of a metal", "method": {"name": "r²SCAN", "program": "dft", "known_error": "In our tests on 21 metals, its reflectance near 633 nm missed the measured one by 4 percentage points in the median, but by 19 to 28 in copper, TiN and AuAl₂, and in an earlier test by 38 in VN."}, "notes": ["The spectrum is that of independent particles, without local fields or spin–orbit coupling. The free electrons' damping isn't calculated, but taken as 0.1 eV. The transitions between bands are smeared by 0.1 eV, and their lifetimes, which would smooth peaks and dips, are left out.", "A reflectance is a flat surface's at normal incidence, and the colour is that of its mirror reflection in daylight. They and ε are means over polarisations. The film is free-standing and has that mean ε, and the sunlight is AM1.5G. The sphere is far smaller than the wavelength, and a value for a range is a mean over photon energy.", "Correlation, which makes the electrons of a narrow f band heavier, is left out, so the real plasma energies are probably lower. r²SCAN misplaces the f levels of Ce, so the transitions from or to them are unreliable.", "The lowest plasmon is taken as the first energy at which ε₁ rises through zero with an ε₂ under 2, or under 5 if that zero is sharp. The strongest peak of energy loss can lie far higher. Over 8 eV ε₁ often grazes zero, so the plasmon can be many eV wide, and another zero could have counted. Its energy hasn't been tested against measurement.", "The remaining notes are on the crystal's structure and ground state.", "r²SCAN leaves the 4f electron of trivalent Ce at the Fermi level, which can make an insulator a metal. A partly filled 4f shell has several states in r²SCAN, and a calculation can end in one that is up to 0.1 eV per atom above the lowest."], "values": {"unscreened_plasma_energy_of_free_electrons_eV": 1.31, "least_unscreened_plasma_energy_over_polarisations_eV": 1.03, "polarisation_of_plasmon_and_onset": "along b", "lowest_plasmon_eV": 14.96, "interband_onset_eV": null, "reflectance_percent": {"450 nm": 59, "550 nm": 58, "633 nm": 58, "650 nm": 57}, "permittivity_at_633_nm": {"ε1": 8.8, "ε2": 33}, "interband_ε2": {"0.5 eV": 63, "0.75 eV": 50, "1 eV": 35, "1.25 eV": 30, "1.5 eV": 30, "2 eV": 32, "3 eV": 22, "5 eV": 8.0}, "colour_CIELAB": {"L*": 81, "a*": 0, "b*": -1, "C*": 1}, "sunlight_absorbed_by_an_opaque_piece_percent": 42, "daylight_through_a_10_nm_film_percent": 14, "width_of_hyperbolic_range_eV": 0.0, "absorption_of_a_small_sphere_in_water_um2_per_um3": {"400 to 700 nm": 9.3, "700 to 1350 nm": 3.4}, "mean_interband_ε2_from_800_to_2500_nm": 40}, "structure": {"cell": {"a": 7.457, "b": 4.014, "c": 15.554}, "sites": [["Ce", "4c", 0.0553, 0.25, 0.2177], ["Ce", "4c", 0.1744, 0.25, 0.4383], ["Ru", "4c", 0.2275, 0.25, 0.0696], ["Ru", "4c", 0.2716, 0.25, 0.828], ["Al", "4c", 0.1305, 0.25, 0.6537], ["Al", "4c", 0.4978, 0.25, 0.5619]], "relaxed_in": "r²SCAN", "starting_structure": "a calculated one from the Materials Project"}, "ground_state": {"method": "r²SCAN", "program": "dft", "energy_above_hull_meV_per_atom": 43, "magnetic_order": "none"}, "notes_on_the_results": {"notes": ["The free electrons' plasma energy is 1.31 eV (1.0 along a, 1.5 along b and 1.3 along c). The plasmon is given for light polarised along b, where the crystal conducts best. With the transitions between bands, the lowest plasmon lies at 14.96 eV, where that polarisation's ε₁ rises through zero and ε₂, with the free electrons' part, is 0.61.", "For light polarised along b, the ε₂ of the transitions between bands is already over 1 at 0.3 eV, the lowest energy that is looked at, so no onset is given. A clear window, in which it stays under 1 just above the plasmon, is looked for only where the plasmon lies under 5 eV.", "At 633 nm, by axis, ε is 11 + 23i along a, 1.8 + 38i along b and 14 + 37i along c. Depending on the polarisation, it reflects 51% along a, 63% along b and 59% along c, a contrast of 12 points.", "The absorption of a small sphere of it in water has no strong, clear peak between 0.5 and 5 eV, but rises to 64 μm² per μm³ by 5 eV. The sphere's plasmon needs ε₁ near −3.5 and a small ε₂.", "From 2.15 eV to 2.79 eV, ε₁ is negative for one polarisation and positive for another. But to count as hyperbolic it has to be larger in size than ε₂ in both, and no such range is 0.05 eV wide. Within that stretch it comes nearest at 2.59 eV, where ε is 2.1 + 22i along a, −2.8 + 29i along b and −1.4 + 31i along c.", "The remaining notes are on the crystal's structure and ground state.", "The crystal lies 43 meV per atom above another structure of this formula, one built by analogy with a form of CePtAl, in space group Pnma too but with its atoms arranged differently."]}, "run_times": {"this_property": ["r²SCAN single point with independent-particle optics (24 atoms, 128 k-points, 64-point k-mesh for the optics, 395 bands, k·p interpolation between the k-points): 2.6 min on 16 vCPUs (AMD EPYC)."]}}